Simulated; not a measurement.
{"formula": "TiAgAl2", "space_group": "P4/mmm", "property": "electric field gradients and quadrupole couplings", "method": {"name": "r²SCAN", "program": "dft", "known_error": "In our tests on 74 crystals, 83 quadrupole couplings of various elements lay typically 10% from the measured ones, and within 25% four times in five, though small ones can be far off."}, "notes": ["The gradients are for atoms at rest. Vzz is the tensor's principal value of largest size. A coupling is the size of eQVzz/h, for the isotope's tabulated quadrupole moment Q (Stone, IAEA, INDC(NDS)-0833, 2021)."], "caution": "Some of these results are doubtful; see the notes after them.", "values": {"sites": {"Ti": {"Vzz_1e21_V_per_m2": 3.79, "asymmetry": 0.0, "isotope": "49Ti", "quadrupole_coupling_size_MHz": 22.6, "highest_NQR_line_MHz": 4.85}, "Ag": {"Vzz_1e21_V_per_m2": 2.27, "asymmetry": 0.0}, "Al": {"Vzz_1e21_V_per_m2": -0.11, "asymmetry": 0.0, "Vzz_axis": "along c", "isotope": "27Al", "quadrupole_coupling_size_MHz": 0.39, "highest_NQR_line_MHz": 0.117}}}, "structure": {"cell": {"a": 2.879, "c": 7.771}, "sites": [["Ti", "1a", 0, 0, 0], ["Ag", "1b", 0, 0, 0.5], ["Al", "2h", 0.5, 0.5, 0.2483]], "relaxed_in": "r²SCAN", "starting_structure": "a calculated one from the Alexandria database"}, "ground_state": {"method": "r²SCAN", "program": "dft", "energy_above_hull_meV_per_atom": 89, "magnetic_order": "none"}, "notes_on_the_results": {"notes": ["By Löwdin's projections, Al's p orbital along the axis of Vzz holds 0.91 electrons, and the two across it 0.81 each on average. These counts move charge from anions to cations, so they compare only between sites with like neighbours, and to about 0.03 electron. In our tests an imbalance of under 0.2 electron followed the gradient poorly.", "At Ti and Ag, a coarser mesh of k-points may change the gradient by up to a quarter, or by 0.04 × 10²¹ V/m² where it is small."]}, "run_times": {"this_property": ["r²SCAN single point with electric field gradients (4 atoms, 15,680 k-points): 15 s on 16 vCPUs (Intel Xeon).", "r²SCAN single point with electric field gradients (4 atoms, 6,174 k-points): 29 s on 4 vCPUs (Intel Xeon).", "r²SCAN single point (4 atoms, 3,072 k-points): 20 s on 4 vCPUs (Intel Xeon).", "Together these used 7.3 vCPU-minutes."]}}